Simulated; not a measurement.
{"formula": "NaY3SiS7", "space_group": "P6_3", "property": "relaxed structure and formation energy", "method": {"name": "r²SCAN", "program": "dft", "known_error": "On compounds other than oxides and halides in our tests, it missed measured formation enthalpies by 0.06 eV per atom and volumes by 1.6% on average. Its competing phases and elements may have used one too. Put on one zero, their energies agreed within 0.13 meV per atom in nine of ten, but about one magnetic run in fifty ended in another state."}, "notes": ["A learned potential took the relaxation's first steps, and DFT finished it. No distortion of lower symmetry was looked for, except any that an order of spins or orbitals brings, so the crystal may be unstable against one.", "The hull is built from a list of measured and predicted phases of these elements, in the same method. Most of those were relaxed by a learned potential and then loosely by DFT, which in a few left the potential's cell as it was.", "In our tests the cohesive energies of 22 transition metals missed by 0.4 eV per atom on average, and a compound carries its elements' errors in proportion.", "A label such as S1 counts that element's sites, in the structure's order.", "Our list of phases has no other structure of this formula, so none was compared.", "The gap in r²SCAN is typically 20 to 30% too narrow, by our tests."], "structure": {"cell": {"a": 9.945, "c": 5.742}, "sites": [["Na", "2a", 0, 0, 0], ["Y", "6c", 0.1315, 0.3623, 0.2849], ["Si", "2b", "1/3", "2/3", 0.8727], ["S", "2b", "1/3", "2/3", 0.5055], ["S", "6c", 0.0971, 0.2612, 0.7472], ["S", "6c", 0.1087, 0.5853, 0.0223]], "relaxed_in": "r²SCAN", "before_relaxation": {"source": "a measured one from the Crystallography Open Database", "space_group": "P6_3", "cell": {"a": 9.766, "c": 5.706}, "sites": [["Na", "2a", 0, 0, 0], ["Y", "6c", 0.1327, 0.3585, 0.301], ["Si", "2b", "1/3", "2/3", 0.8854], ["S", "2b", "1/3", "2/3", 0.5164], ["S", "6c", 0.0939, 0.2502, 0.764], ["S", "6c", 0.1043, 0.5813, 0.0326]]}}, "values": {"formation_energy_eV_per_atom": -1.855, "energy_above_hull_meV_per_atom": 60, "cohesive_energy_eV_per_atom": 5.09, "band_gap_eV": 2.59, "gap_is_direct": false, "least_direct_gap_eV": 2.76, "density_g_per_cm3": 3.66, "volume_Å3_per_atom": 20.49, "magnetic_order": "none", "dimensions_of_bonding": 3, "is_polar": true, "nearest_neighbours_Å": {"Si–S": 2.11, "Na–S": 2.68, "Y–S": 2.78}, "neighbours": {"Na": "6 S (3 at 2.68 and 3 at 2.70 Å) [NaS₆ octahedron, angles 86 to 95°]", "Y": "8 S at 2.78 to 3.21 Å", "Si": "4 S (1 at 2.11 and 3 at 2.14 Å) [SiS₄ tetrahedron, angles 105 to 114°]", "S1": "1 Si at 2.11 Å and 3 Y at 2.95 Å", "S2": "2 Na at 2.68 and 2.70 Å and 4 Y (3 at 2.80 to 2.85 and 1 at 3.21 Å)", "S3": "1 Si at 2.14 Å and 3 Y (1 at 2.78, 1 at 2.87 and 1 at 3.01 Å)"}, "shortest_distances_of_other_pairs_Å": {"Na–Na": 2.87, "Na–Y": 3.39, "Y–Si": 3.57}, "lowest_mixture_of_other_formulas": [{"formula": "NaYSiS4", "space_group": "P2_1", "share_of_atoms": 0.583, "formation_energy_eV_per_atom": -1.563, "structure_is_by_analogy": true}, {"formula": "Y2S3", "space_group": "Ia-3", "share_of_atoms": 0.417, "formation_energy_eV_per_atom": -2.408, "structure_is_by_analogy": true}], "energy_above_that_mixture_meV_per_atom": 60}, "measured": ["Measured at an unlisted temperature: a = 9.766 Å and c = 5.706 Å (Hartenbach and Schleid, Journal of Solid State Chemistry 171, 382, 2003; COD 1535044). The relaxed volume is 4.3% larger. In the measured cell, the relaxed fractional coordinates put every atom within 0.10 Å of its measured place. One Na atom's 6 nearest S in the measured crystal lie at a mean of 2.57 Å, and in the relaxed one the same atoms lie at a mean of 2.69 Å. Either the calculation or the measurement may be at fault, since published coordinates are often much less sure than the cell.", "Measured: density 3.821 g/cm³ (hexagonal, single crystal, calculated from cell, X-ray).", "Measured: volume 19.64 Å³/atom (diffraction)."], "notes_on_the_results": {"notes": ["Through its 6 S, Na shares faces with 2 Na and 6 Y, and corners with 6 Y. Through its 8 S, Y shares faces with 2 Na and 2 Y, edges with 4 Y and 1 Si, and corners with 2 Na, 6 Y and 2 Si. Through its 4 S, Si shares edges with 3 Y, and corners with 6 Y.", "The formation energy is relative to bcc Na, hcp Y (ferromagnetic in r²SCAN, unlike the real metal; the moments lower that metal by about 40 meV per Y atom), diamond Si and orthorhombic S₈.", "The Y₂S₃ in the mixture lies 9 meV per atom below a measured form, which is in space group P2_1/m (COD 4030479).", "The relaxed crystal is itself among the listed phases, one from the Materials Project, and the Materials Project or the COD lists a sample in its space group.", "No moments survive from a start with parallel spins.", "The band gap is indirect, from a point near k = (0, 0, 0.05) to K. The least direct gap lies at a point near k = (0.29, 0.24, 0). Here k is in the reciprocal axes of the conventional cell."]}, "run_times": {"relaxation_and_ground_state": ["r²SCAN single point (24 atoms, 36 k-points, spin-polarised): 37 s on 4 vCPUs (AMD EPYC).", "r²SCAN single point (24 atoms, 112 k-points): 12 s on 16 vCPUs (AMD EPYC).", "r²SCAN relaxation (24 atoms, 36 k-points, 6 steps): 19 s on 16 vCPUs (AMD EPYC).", "r²SCAN single point with band energies, 3 runs (24 atoms, 36 k-points): from 12 s (bands at 20 k-points) to 21 s (bands at 53 k-points) on 16 vCPUs (AMD EPYC), summing to 48 s.", "Together these used 24 vCPU-minutes."]}}